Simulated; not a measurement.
{"formula": "CaLa4Co2", "space_group": "P-1", "property": "altermagnetism and spin splitting", "method": {"name": "r²SCAN", "program": "dft", "known_error": "Its classing of a given order agreed with a second analysis for all 137 antiferromagnets in our tests, so it is as sure as the calculated order and structure."}, "notes": ["These values belong to the calculated collinear order, which may well not be the real one, and another order would have others.", "In the calculated order, spins are opposed in all of the Co–Co pairs at 2.80 Å and in none at 2.94 Å. The real crystal's pattern can be another.", "The remaining notes are on the crystal's structure and ground state.", "r²SCAN puts the magnetic metals Cr, Fe and Co too low in energy beside many of their compounds, so one that has been made can seem unstable, most of all where that element is among its competing phases.", "r²SCAN can give a metal moments that are too large, or that the real one lacks, and can choose the wrong order."], "structure": {"cell": {"a": 3.957, "b": 6.163, "c": 9.727, "alpha": 99.73, "beta": 98.96, "gamma": 92.15}, "sites": [["Ca", "1a", 0, 0, 0], ["La", "2i", 0.262, 0.8826, 0.6289], ["La", "2i", 0.2718, 0.5585, 0.2713], ["Co", "2i", 0.2426, 0.3525, 0.5385]], "relaxed_in": "r²SCAN", "starting_structure": "a calculated one from the Alexandria database"}, "values": {"is_altermagnet": false, "largest_spin_moment_within_a_sphere_μB": 0.5}, "ground_state": {"method": "r²SCAN", "program": "dft", "energy_above_hull_meV_per_atom": 108, "magnetic_order": "antiferromagnetic"}, "notes_on_the_results": {"notes": ["It isn't an altermagnet, since a translation takes one spin's atoms to the other's, which makes the two spins' bands the same at every k-point. None of the orders that were searched is one.", "The remaining notes are on the crystal's structure and ground state.", "The crystal's relaxation began in space group C2/m with 7 atoms in the primitive cell, and didn't keep that symmetry."]}}